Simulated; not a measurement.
{"formula": "Rb2Cu2PuSe4", "space_group": "C2/m", "property": "effective masses", "method": {"name": "r²SCAN+rVV10 without spin–orbit coupling or phonons, as the bare bands' conductivity masses, averaged over each edge's carriers at 300 K", "program": "The DFT code and BoltzTraP2 26.3.1", "known_error": "We have no test on magnets or on bands as narrow as its electrons', whose masses depend strongly on the functional, and whose real carriers often hop as small polarons."}, "notes": ["A carrier's mass is the harmonic mean over directions.", "The distance to the next band is the least at one k-point, among the states within 0.1 eV of the edge.", "The masses are averaged over magnetic domains.", "The moments are held in their order, which a real crystal may have lost at 300 K. Another order, even of nearly the same energy, can halve or double a heavy mass.", "Values are capped at 50 mₑ. A heavier mass is only rough, and the interpolation's noise can make it far too light.", "In reality an actinide's 5f bands are much changed by spin–orbit coupling and by correlation, which are left out, so the figures for any edge that is made of them are only a rough guide.", "The remaining notes are on the crystal's structure and ground state.", "A partly filled 5f shell has several states in r²SCAN, and a calculation can end in one that is up to 0.1 eV per atom above the lowest, with another gap and another ranking of the magnetic orders.", "r²SCAN puts the filled 5f levels of plutonium too high and the empty ones too low, so the real gap may be much wider than r²SCAN's.", "r²SCAN+rVV10 can choose the wrong magnetic order, or give one to a crystal that really has none."], "caution": "Some of these results are doubtful; see the notes after them.", "structure": {"cell": {"a": 14.933, "b": 4.112, "c": 8.003, "beta": 109.1}, "sites": [["Rb", "4i", 0.1357, 0, 0.5603], ["Cu", "4i", 0.3189, 0, 0.0151], ["Pu", "2a", 0, 0, 0], ["Se", "4i", 0.1988, 0, 0.1692], ["Se", "4i", 0.4783, 0, 0.2305]], "relaxed_in": "r²SCAN+rVV10", "starting_structure": "a calculated one from the Alexandria database"}, "values": {"electron_mass_mₑ": 5.4, "electron_masses_by_direction_mₑ": {"at 2° from a": 2.2, "along b": 16, "at 2° from the normal to the ab plane": 30}, "electron_density_of_states_mass_mₑ": 8.4, "effective_density_of_conduction_states_at_300_K_per_cm3": 6.1e+20, "distance_to_the_next_conduction_band_of_its_spin_eV": 0.04, "hole_mass_mₑ": 1.5, "hole_masses_by_direction_mₑ": {"along b": 0.56, "along a": 4.6, "normal to the ab plane": "over 50"}, "hole_density_of_states_mass_mₑ": 3.8, "effective_density_of_valence_states_at_300_K_per_cm3": 1.9e+20, "distance_to_the_next_valence_band_of_its_spin_eV": 0.05}, "ground_state": {"method": "r²SCAN+rVV10", "program": "dft", "energy_above_hull_meV_per_atom": 0, "magnetic_order": "antiferromagnetic"}, "notes_on_the_results": {"notes": ["Holes: 0.56 mₑ along b, 4.57 along a and 660 normal to the ab plane, with a harmonic mean of 1.51. Their density-of-states mass, with all bands and valleys, is 3.83 mₑ. At the edge's own wavevector, the next band of its spin lies 0.32 eV lower. Among the states within 0.1 eV of the edge, that vertical distance falls to about 0.05 eV.", "HSE06 puts a band edge in another valley, so the masses may differ from these.", "The gap of these bands, 0.21 eV, is well under HSE06's, 0.55, so their edges may be other states than the real ones, or have other shapes.", "The magnetic cell is twice as large as the crystal's primitive cell. That folds the bands, so the next band can be the same one, brought from another wavevector.", "The remaining notes are on the crystal's structure and ground state.", "The ground state's moments on plutonium are the spins alone, without the orbital moments that spin–orbit coupling brings. The real moments on plutonium, and their order, may be quite different, or they may vanish.", "The ground state's band edges weren't searched for again with spin–orbit coupling, so its gap with that may be too wide."]}, "run_times": {"this_property": ["r²SCAN+rVV10 single point with band energies, 6 runs (18 atoms, 216 k-points, spin-polarised): from 5.1 min (bands at 2 k-points) to 16 min (bands at 302 k-points) on 16 vCPUs (Intel Xeon), summing to 59 min.", "BoltzTraP2, band interpolation and Boltzmann transport (18 atoms, 12 bands, 607 irreducible k-points): 14 s on 4 vCPUs (Intel Xeon).", "Together these used 16 vCPU-hours."]}}